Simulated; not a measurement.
{"material": "amorphous SiO₂/largely crystalline HfO₂ with an oxide layer of 50% P and 50% V, at 10.9×10¹⁴ cations/cm²", "family": "thinner and thicker dipole layers between amorphous silica and largely crystalline hafnia", "design": {"dopant": "P", "codopant": "V", "share": 50, "cations": 12}, "added_cations_1e14_per_cm2": {"P": 5.44, "V": 5.44}, "method": "Learned potentials made this structure. NEP89 quenched the two films, and PET-MAD relaxed them, and then, with every mass set to 25 u, melted the middle of the stack at 5000 K, held it at 3200 K for 4.5 ps, cooled it to 1400 K in 9 ps and then to 100 K, and relaxed it. r²SCAN at 500 eV (PAW, Γ point, dipole correction) then relaxed it for up to 12 steps, towards 0.12 eV/Å. Atoms tagged 0 stayed where the potentials put them, and those tagged 2 moved as one body. The undoped stacks' and crystalline oxides' values were calculated beforehand in the DFT code, with the same PAW files. A threshold shift is the vacuum step of a blank, which is the same stack with a layer of HfO₂, less this stack's. In trials with P alone, at eight cations a cell, no chain of bonds joined the silica to the hafnia in 3 of 16 cells. The shift of such a cell is that of two separate faces with the oxide between them, and not of a bonded gate stack. The blank's layer has as many cations as this one. What HSE06 adds to the blank is taken from a blank with eight. No cell was tested for whether bonds still join the silica to the hafnia.", "check_against_measurements": "At this dose the method failed its check. With La, Al and Y, mean shifts from the blank were 0.37 V off, where predicting no shift gives 0.29, though the three came out in the measured order. From the stack with no layer, which wasn't the check's zero, they were 0.20 V off. The measured values were interpolated or scaled from other doses, and the other elements and quantities are unchecked at this one. No measured shift was compared for P. No measured shift was compared for V.", "limits": "There is no silicon channel, gate metal or fixed charge, and the layer was put at the interface by hand. The potentials have no explicit long-range electrostatics. PET-MAD's energies favour large dipoles more than r²SCAN's do, so it probably exaggerates differences between layers. The slab's free faces can set its gap. The melt's height is fixed by an assumed volume for each oxide, which the added thickness mostly repeats.", "note": "This is one small glass. Its step scatters from glass to glass by 0.6 to 1.2 V, depending on the layer, so only the mean of many is a prediction. A state's shares are as the DFT code divides it among the atoms, and another division would give other shares.", "zero_of_the_shifts": "The blank only adds HfO₂ to HfO₂, which should shift nothing, yet its vacuum step lies 0.41 ± 0.05 V from that of the stack with no layer, for an unknown cause. So the zero of these shifts is unsure by about that much, and those from the blank were mostly more negative than the measured ones.", "left_out_of_the_mean_because": "the gap was under 0.2 eV", "r2SCAN": {"vacuum_step_hafnia_less_silica_eV": 2.04, "slab_gap_eV": 0.062, "highest_filled_state_shares": {"O": 0.95, "Si": 0.0, "Hf": 0.05, "P": 0.0, "V": 0.0}, "lowest_empty_state_shares": {"O": 0.26, "Si": 0.0, "Hf": 0.0, "P": 0.02, "V": 0.72}, "threshold_shift_V": -4.023, "largest_force_left_eV_per_angstrom": 0.579, "dopants": {"P": {"effective_coordination_number": 3.88, "oxygen_bond_angstrom": 1.539, "share_of_its_oxygens_on_Si": 0.27, "share_of_its_oxygens_on_Hf": 0.14}, "V": {"effective_coordination_number": 3.46, "oxygen_bond_angstrom": 1.707, "share_of_its_oxygens_on_Si": 0.0, "share_of_its_oxygens_on_Hf": 0.24}}, "Si_O_Si_bridges": 45, "oxygens_on_one_Si": 6, "O_O_bonds": 0}, "structure_from_the_learned_potentials": {"cell_angstrom": [10.5, 10.5, 32.0], "elements": "O Si O O O O O O O O O O O Si Si Si O O Si Si O O O O Si Si O Si Si O Si O Si O O O O Si O Si Si O O O Si O O O O O Si O O O O O O O Si O Si O Si O O Si Si Si Si O O O Hf O O Hf Hf O O O O O O O O O O O O Hf O O O Hf O Hf O O O O O O Hf O Hf O O Hf Hf Hf O O Hf O O O Hf Hf O O O O Hf O Hf Hf O Hf O Hf O Hf O O Hf Hf O O O Hf O O O Hf P V O O O V O O O O V O O O O O O P O O O P V O O O O O O O O O V P O P O O O P V O", "tags": "011001110001000011001101111100011001001110000010100101100001111000110011111211222221112122211112112122211122112122221122112121221122211222111212111111111111111111111111111111111111111111", "positions_angstrom": [[9.02, 7.674, 6.068], [8.656, 7.819, 11.983], [3.23, 6.316, 10.752], [6.569, 7.898, 8.678], [5.704, 0.952, 7.719], [4.58, 0.828, 11.358], [7.358, 7.126, 12.639], [2.574, 1.92, 9.352], [7.184, 9.766, 6.13], [5.627, 4.313, 5.502], [6.888, 3.154, 7.386], [0.89, 2.767, 11.195], [9.786, 10.264, 6.027], [10.114, 6.482, 6.406], [3.222, 9.884, 6.348], [6.782, 3.162, 5.758], [9.895, 7.206, 12.741], [1.887, 7.487, 12.944], [4.653, 4.762, 6.767], [9.652, 3.538, 6.042], [5.714, 6.247, 10.409], [0.825, 6.799, 10.574], [3.261, 10.345, 7.9], [5.734, 2.633, 9.792], [6.084, 7.859, 13.303], [2.028, 6.153, 9.698], [2.303, 10.097, 10.358], [0.74, 6.578, 12.179], [9.175, 4.836, 8.664], [6.327, 1.685, 5.268], [5.993, 0.391, 6.195], [7.139, 9.906, 10.302], [3.665, 9.963, 11.261], [0.166, 2.249, 5.901], [3.303, 5.57, 6.343], [0.531, 4.98, 12.381], [5.41, 5.811, 7.733], [2.508, 6.942, 6.76], [6.159, 9.441, 12.839], [4.969, 2.422, 11.199], [7.782, 8.73, 9.356], [2.224, 7.022, 8.352], [3.272, 8.268, 6.267], [9.987, 6.098, 7.998], [8.67, 9.215, 6.558], [1.891, 0.118, 5.726], [8.601, 7.731, 10.367], [4.352, 3.371, 7.604], [7.513, 1.199, 12.133], [10.084, 5.055, 5.595], [0.534, 0.724, 6.43], [9.753, 4.467, 10.103], [1.067, 7.062, 6.048], [4.461, 8.686, 10.66], [6.097, 3.069, 12.31], [8.748, 9.251, 8.18], [8.274, 3.358, 5.186], [9.363, 3.619, 7.625], [5.638, 2.512, 8.192], [3.594, 3.275, 11.289], [7.308, 10.127, 11.901], [4.775, 7.148, 12.705], [10.228, 3.866, 11.502], [4.597, 10.316, 5.628], [0.81, 0.624, 8.059], [6.348, 6.304, 8.933], [2.249, 3.143, 10.335], [4.548, 7.113, 11.109], [2.168, 0.381, 8.949], [7.698, 5.417, 8.928], [8.679, 9.401, 12.325], [1.969, 4.529, 9.51], [0.222, 7.478, 21.458], [10.457, 2.936, 19.22], [8.871, 8.488, 21.262], [1.887, 0.703, 26.381], [1.843, 10.147, 22.675], [0.09, 6.065, 22.927], [3.636, 7.102, 26.813], [3.636, 9.909, 26.753], [7.135, 9.911, 26.761], [7.138, 1.852, 26.812], [3.637, 4.659, 26.759], [5.254, 8.67, 21.39], [9.358, 5.695, 20.734], [3.629, 3.524, 23.162], [8.877, 4.706, 24.805], [1.906, 6.239, 21.15], [8.886, 7.427, 24.997], [8.886, 0.705, 26.383], [5.385, 9.954, 24.8], [10.374, 3.44, 14.469], [7.438, 4.194, 19.809], [5.337, 10.141, 22.72], [0.126, 8.787, 23.121], [1.887, 5.954, 26.386], [5.329, 3.222, 21.257], [0.287, 7.238, 16.57], [8.876, 9.955, 24.799], [6.972, 0.834, 22.46], [7.134, 4.662, 26.767], [5.386, 4.706, 24.804], [5.388, 0.704, 26.385], [4.787, 0.606, 20.75], [5.424, 4.834, 22.588], [0.091, 0.778, 22.9], [3.636, 1.85, 26.811], [0.137, 3.29, 25.285], [0.193, 2.181, 21.41], [1.886, 4.882, 22.678], [1.884, 4.701, 24.803], [7.118, 3.596, 23.126], [3.638, 8.54, 25.282], [1.887, 2.175, 24.994], [5.387, 7.427, 25.0], [1.884, 9.95, 24.798], [3.576, 7.412, 21.577], [8.919, 4.844, 22.738], [0.134, 9.909, 26.751], [0.138, 7.102, 26.811], [3.638, 0.826, 23.02], [2.828, 6.785, 17.312], [0.137, 8.539, 25.281], [5.258, 6.222, 21.091], [7.137, 3.295, 25.288], [8.838, 10.121, 22.534], [7.138, 7.103, 26.814], [3.637, 3.291, 25.285], [0.248, 3.501, 23.156], [7.302, 2.355, 21.078], [0.138, 1.85, 26.81], [8.885, 5.956, 26.388], [5.389, 2.177, 24.999], [7.292, 6.087, 22.546], [6.935, 7.599, 21.22], [5.388, 5.955, 26.389], [8.887, 2.179, 24.997], [0.136, 4.66, 26.756], [1.947, 3.473, 21.21], [3.538, 2.222, 21.573], [9.247, 5.056, 18.314], [1.887, 7.424, 24.996], [4.383, 10.117, 18.066], [7.136, 8.544, 25.285], [10.234, 3.821, 18.056], [9.52, 2.366, 15.209], [3.651, 5.992, 23.017], [3.558, 8.769, 23.187], [3.165, 9.632, 12.78], [1.591, 5.973, 16.544], [8.992, 3.311, 21.49], [7.102, 8.852, 23.116], [0.235, 7.592, 19.271], [8.735, 3.342, 12.069], [5.664, 0.168, 19.295], [0.998, 4.473, 17.479], [1.86, 9.181, 17.783], [6.701, 9.424, 19.506], [7.739, 2.699, 14.244], [6.05, 7.589, 14.878], [9.479, 9.385, 15.126], [6.313, 8.235, 16.278], [1.901, 0.988, 21.102], [5.152, 7.812, 17.132], [9.523, 3.059, 16.876], [7.544, 2.608, 12.754], [3.593, 8.547, 17.939], [8.991, 0.935, 20.953], [2.004, 5.58, 15.065], [9.591, 0.992, 13.705], [9.496, 9.59, 17.853], [2.79, 8.625, 15.064], [7.562, 6.674, 19.399], [1.854, 8.725, 21.26], [6.478, 9.767, 16.091], [8.294, 0.888, 16.296], [0.329, 8.406, 17.874], [10.388, 0.008, 14.539], [0.921, 9.715, 13.67], [8.327, 5.385, 19.6], [7.713, 7.878, 16.75], [3.68, 7.979, 19.421], [6.646, 1.537, 19.183], [2.25, 8.794, 13.726], [8.373, 9.793, 16.522], [0.426, 0.947, 15.624]]}, "structure_after_r2SCAN": {"cell_angstrom": [10.5, 10.5, 32.0], "elements": "O Si O O O O O O O O O O O Si Si Si O O Si Si O O O O Si Si O Si Si O Si O Si O O O O Si O Si Si O O O Si O O O O O Si O O O O O O O Si O Si O Si O O Si Si Si Si O O O Hf O O Hf Hf O O O O O O O O O O O O Hf O O O Hf O Hf O O O O O O Hf O Hf O O Hf Hf Hf O O Hf O O O Hf Hf O O O O Hf O Hf Hf O Hf O Hf O Hf O O Hf Hf O O O Hf O O O Hf P V O O O V O O O O V O O O O O O P O O O P V O O O O O O O O O V P O P O O O P V O", "tags": "011001110001000011001101111100011001001110000010100101100001111000110011111211222221112122211112112122211122112122221122112121221122211222111212111111111111111111111111111111111111111111", "positions_angstrom": [[9.02, 7.674, 6.068], [8.587, 7.811, 12.061], [3.259, 6.342, 10.743], [6.569, 7.898, 8.678], [5.704, 0.952, 7.719], [4.54, 0.838, 11.345], [7.319, 7.246, 12.876], [2.568, 1.924, 9.339], [7.184, 9.766, 6.13], [5.627, 4.313, 5.502], [6.888, 3.154, 7.386], [0.858, 2.744, 11.166], [9.786, 10.264, 6.027], [10.114, 6.482, 6.406], [3.222, 9.884, 6.348], [6.782, 3.162, 5.758], [9.841, 7.13, 12.717], [1.868, 7.453, 12.91], [4.653, 4.762, 6.767], [9.652, 3.538, 6.042], [5.73, 6.268, 10.419], [0.824, 6.793, 10.567], [3.261, 10.345, 7.9], [5.711, 2.632, 9.787], [6.009, 8.039, 13.403], [2.043, 6.159, 9.715], [2.291, 10.09, 10.347], [0.714, 6.553, 12.179], [9.175, 4.836, 8.664], [6.327, 1.685, 5.268], [5.993, 0.391, 6.195], [7.164, 9.94, 10.254], [3.649, 9.96, 11.267], [0.166, 2.249, 5.901], [3.303, 5.57, 6.343], [0.555, 4.952, 12.343], [5.41, 5.811, 7.733], [2.508, 6.942, 6.76], [6.153, 9.568, 12.781], [4.942, 2.423, 11.2], [7.779, 8.721, 9.371], [2.224, 7.022, 8.352], [3.272, 8.268, 6.267], [9.987, 6.098, 7.998], [8.67, 9.215, 6.558], [1.891, 0.118, 5.726], [8.486, 7.686, 10.432], [4.352, 3.371, 7.604], [7.58, 1.256, 11.982], [10.084, 5.055, 5.595], [0.534, 0.724, 6.43], [9.752, 4.447, 10.087], [1.067, 7.062, 6.048], [4.465, 8.705, 10.639], [6.069, 3.047, 12.303], [8.748, 9.251, 8.18], [8.274, 3.358, 5.186], [9.363, 3.619, 7.625], [5.638, 2.512, 8.192], [3.573, 3.282, 11.28], [7.346, 10.174, 11.854], [4.785, 7.229, 12.721], [10.207, 3.852, 11.508], [4.597, 10.316, 5.628], [0.81, 0.624, 8.059], [6.348, 6.304, 8.933], [2.227, 3.139, 10.337], [4.57, 7.145, 11.131], [2.168, 0.381, 8.949], [7.698, 5.417, 8.928], [8.686, 9.406, 12.28], [1.983, 4.536, 9.51], [0.064, 6.788, 21.728], [10.378, 2.474, 19.111], [8.71, 7.787, 21.541], [1.723, -0.022, 26.62], [1.71, 9.423, 22.924], [-0.078, 5.354, 23.162], [3.472, 6.377, 27.052], [3.472, 9.184, 26.992], [6.97, 9.186, 27.0], [6.974, 1.128, 27.05], [3.472, 3.935, 26.998], [5.065, 7.972, 21.603], [9.188, 5.078, 20.928], [3.471, 2.81, 23.38], [8.712, 3.982, 25.044], [1.731, 5.529, 21.376], [8.721, 6.703, 25.236], [8.721, -0.019, 26.622], [5.221, 9.23, 25.039], [10.333, 3.192, 14.281], [7.325, 3.556, 19.956], [5.181, 9.428, 22.965], [-0.018, 8.078, 23.354], [1.722, 5.229, 26.624], [5.182, 2.526, 21.48], [0.164, 6.967, 16.85], [8.711, 9.23, 25.038], [6.816, 0.121, 22.675], [6.97, 3.937, 27.006], [5.221, 3.981, 25.043], [5.223, -0.02, 26.624], [4.656, -0.085, 20.931], [5.259, 4.115, 22.832], [-0.054, 0.066, 23.198], [3.472, 1.125, 27.05], [-0.027, 2.566, 25.524], [0.041, 1.445, 21.751], [1.718, 4.172, 22.917], [1.72, 3.977, 25.042], [6.989, 2.863, 23.31], [3.474, 7.815, 25.521], [1.723, 1.451, 25.233], [5.222, 6.702, 25.239], [1.72, 9.226, 25.037], [3.415, 6.689, 21.817], [8.765, 4.142, 22.968], [-0.03, 9.185, 26.99], [-0.027, 6.377, 27.05], [3.5, 0.118, 23.226], [2.841, 6.454, 17.035], [-0.027, 7.814, 25.52], [5.1, 5.508, 21.345], [6.972, 2.571, 25.527], [8.676, 9.408, 22.803], [6.974, 6.379, 27.053], [3.473, 2.566, 25.524], [0.066, 2.791, 23.404], [7.181, 1.687, 21.349], [-0.026, 1.126, 27.049], [8.721, 5.231, 26.627], [5.224, 1.453, 25.238], [7.131, 5.366, 22.788], [6.759, 6.908, 21.499], [5.223, 5.23, 26.628], [8.722, 1.454, 25.236], [-0.029, 3.935, 26.995], [1.77, 2.758, 21.451], [3.384, 1.524, 21.796], [9.074, 4.624, 18.46], [1.722, 6.7, 25.235], [4.291, 9.393, 18.314], [6.972, 7.82, 25.524], [10.134, 3.51, 18.107], [9.508, 2.19, 15.161], [3.477, 5.282, 23.249], [3.398, 8.055, 23.419], [3.146, 9.592, 12.766], [1.397, 5.718, 16.569], [8.892, 2.664, 21.629], [6.924, 8.139, 23.343], [-0.009, 7.187, 19.532], [8.688, 3.414, 12.066], [5.603, -0.489, 19.541], [0.876, 4.282, 17.593], [1.829, 8.596, 18.128], [6.629, 8.788, 19.857], [7.7, 2.596, 14.214], [5.736, 8.091, 14.963], [9.623, 9.14, 15.255], [6.284, 8.057, 16.457], [1.732, 0.269, 21.353], [5.306, 7.247, 17.26], [9.489, 2.929, 16.754], [7.529, 2.605, 12.732], [3.589, 7.837, 18.127], [8.872, 0.243, 21.226], [1.416, 5.401, 15.011], [9.428, 0.735, 13.801], [9.428, 9.358, 18.016], [2.69, 8.599, 15.054], [7.358, 6.067, 19.617], [1.714, 8.016, 21.48], [6.491, 9.539, 16.91], [8.344, 0.606, 16.278], [0.234, 8.069, 18.212], [10.347, -0.176, 14.609], [0.867, 9.665, 13.58], [8.151, 4.792, 19.805], [7.754, 7.634, 16.346], [3.627, 7.119, 19.535], [6.558, 0.895, 19.44], [2.189, 8.77, 13.71], [8.394, 9.549, 16.683], [0.454, 0.842, 15.576]]}, "run_times": ["melt and quench of 2 cells with the learned potential PET-MAD, 64 runs (186 atoms): 2,482 to 6,458 s each on 4 vCPUs (AMD EPYC, Intel Xeon).", "r²SCAN relaxation, 127 runs (186 atoms): 178 to 1,046 s each on 16 vCPUs (AMD EPYC, Intel Xeon).", "HSE06 single point, 4 runs (186 atoms): 775 to 1,343 s each on 16 vCPUs (AMD EPYC, Intel Xeon)."]}